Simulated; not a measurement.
{"series": "On fluorinated bixbyite Y₂O₃(111), with 3.1 F per nm², a reagent hands one CH₃ to one Y atom, and leaves with one of the surface's halogen atoms", "what_changes": "the reagent", "about": "These values are gathered from the members' own records, and the series may have further members that aren't given here. A pair of members is compared in the methods that have both. The methods disagree on it if two put it in opposite orders, each by more than any stated margin, and it's otherwise too close to tell if one is within that margin. Signs are counted likewise. A percentage is null where the mean size is within the margin. Agreement between methods doesn't show that they're right.", "quantities": [{"quantity": "the barrier from the lowest earlier minimum on the surface to the saddle, in eV", "methods_and_checks": ["A model of a step in thermal atomic layer etching. Materials and reagents are varied systematically, so this pair needn't be a known or workable etch. A star marks what is bound to the surface. Each gas is the one written molecule, though some would condense or form dimers, as those of Al and Ga do strongly. Plane-wave PAW DFT on slabs in the DFT code, with no zero-point terms. A learned potential proposed the structures, r²SCAN+rVV10 converged them, and any other method is a single point on those. This sort missed our check against the temperatures at which chlorosilanes begin to exchange Cl for F on fluoride powders, which tests only an order. Over 14 cases, the path's highest point over the free reagent in r²SCAN+rVV10 put 16 of 22 like pairs (73%) in the measured order, where the mark was 75% and chance gives 50%. No other reagent or sort of surface was tested. Si(CH₃)₄, which doesn't react, lay above SiCl₄ on 5 of the 5 fluorides that have both values, where the mark was 5 of 6. No single step's measured barrier was found. RPBE has no dispersion term, so can put a state that dispersion binds, as it does a large adsorbed molecule, far too high. The methods' agreement is therefore also counted without it. A search with twice the effort and another seed led DFT to a highest saddle or a product over 0.1 eV lower in 8 of 28 repeated cases (by up to 1.19 eV), and to another sort of outcome in 3. On bare oxides alone, it found a lower one in 4 of 7. "], "members": [{"member": "Al(CH₃)₃", "note": "F* + Al(CH₃)₃ → CH₃* + AlF(CH₃)₂. Al goes to a bridging F of the same Y atom. The Al–F bond is already made at the path's start, and its forming may have a barrier. In r²SCAN+rVV10 this path's own products lie 0.6 eV above the saddle. No path was converged up to one of its minima, so a higher saddle may lie there. Its own record lists a doubt. It counts from the gas bound at another site. Its saddle is very loose, or another motion's.", "r²SCAN+rVV10": 2.88, "HSE06-D3(BJ)": 2.92, "rev-vdW-DF2": 2.67, "RPBE": 2.29, "ωB97M-V": 2.95}, {"member": "AlCl(CH₃)₂", "note": "F* + AlCl(CH₃)₂ → CH₃* + AlFCl(CH₃). Al goes to a bridging F that isn't bonded to that Y atom. Once the gas had left, the ligand moved to another atom. The path rises with no saddle."}, {"member": "Si(CH₃)₄", "note": "F* + Si(CH₃)₄ → CH₃* + SiF(CH₃)₃. Si goes to a bridging F of the same Y atom. Its own record lists a doubt. It counts from the gas bound at another site.", "r²SCAN+rVV10": 3.05, "HSE06-D3(BJ)": 3.14, "rev-vdW-DF2": 3.08, "RPBE": 3.38, "ωB97M-V": 3.13}], "agreement": {"margin": 0.03, "all methods but RPBE": {"on_each_member's_sign": {"agree": 2, "disagree": 0}, "on_each_pair's_order": {"agree": 1, "disagree": 0}}, "all methods": {"on_each_member's_sign": {"agree": 2, "disagree": 0}, "on_each_pair's_order": {"agree": 1, "disagree": 0}}, "HSE06-D3(BJ) against r²SCAN+rVV10": {"on_each_member's_sign": {"agree": 2, "disagree": 0}, "on_each_pair's_order": {"agree": 1, "disagree": 0}, "mean_difference": 0.065, "mean_absolute_difference_as_percent_of_the_mean_size": 2.2, "mean_absolute_difference_in_changes_between_members_as_percent_of_their_mean_size": 29.4}, "rev-vdW-DF2 against r²SCAN+rVV10": {"on_each_member's_sign": {"agree": 2, "disagree": 0}, "on_each_pair's_order": {"agree": 1, "disagree": 0}, "mean_difference": -0.09, "mean_absolute_difference_as_percent_of_the_mean_size": 4.0, "mean_absolute_difference_in_changes_between_members_as_percent_of_their_mean_size": 141.2}, "ωB97M-V against r²SCAN+rVV10": {"on_each_member's_sign": {"agree": 2, "disagree": 0}, "on_each_pair's_order": {"agree": 1, "disagree": 0}, "mean_difference": 0.075, "mean_absolute_difference_as_percent_of_the_mean_size": 2.5, "mean_absolute_difference_in_changes_between_members_as_percent_of_their_mean_size": 5.9}, "RPBE against r²SCAN+rVV10": {"on_each_member's_sign": {"agree": 2, "disagree": 0}, "on_each_pair's_order": {"agree": 1, "disagree": 0}, "mean_difference": -0.13, "mean_absolute_difference_as_percent_of_the_mean_size": 15.5, "mean_absolute_difference_in_changes_between_members_as_percent_of_their_mean_size": 541.2}}}, {"quantity": "the largest rise on the whole way from the reactants to the products, any desorption included, in eV", "methods_and_checks": ["A model of a step in thermal atomic layer etching. Materials and reagents are varied systematically, so this pair needn't be a known or workable etch. A star marks what is bound to the surface. Each gas is the one written molecule, though some would condense or form dimers, as those of Al and Ga do strongly. Plane-wave PAW DFT on slabs in the DFT code, with no zero-point terms. A learned potential proposed the structures, r²SCAN+rVV10 converged them, and any other method is a single point on those. This sort missed our check against the temperatures at which chlorosilanes begin to exchange Cl for F on fluoride powders, which tests only an order. Over 14 cases, the path's highest point over the free reagent in r²SCAN+rVV10 put 16 of 22 like pairs (73%) in the measured order, where the mark was 75% and chance gives 50%. No other reagent or sort of surface was tested. Si(CH₃)₄, which doesn't react, lay above SiCl₄ on 5 of the 5 fluorides that have both values, where the mark was 5 of 6. No single step's measured barrier was found. RPBE has no dispersion term, so can put a state that dispersion binds, as it does a large adsorbed molecule, far too high. The methods' agreement is therefore also counted without it. A search with twice the effort and another seed led DFT to a highest saddle or a product over 0.1 eV lower in 8 of 28 repeated cases (by up to 1.19 eV), and to another sort of outcome in 3. On bare oxides alone, it found a lower one in 4 of 7. "], "members": [{"member": "Al(CH₃)₃", "note": "F* + Al(CH₃)₃ → CH₃* + AlF(CH₃)₂. Al goes to a bridging F of the same Y atom. The Al–F bond is already made at the path's start, and its forming may have a barrier. In r²SCAN+rVV10 this path's own products lie 0.6 eV above the saddle. No path was converged up to one of its minima, so a higher saddle may lie there. Its own record lists a doubt. It counts from the gas bound at another site.", "r²SCAN+rVV10": 3.45, "HSE06-D3(BJ)": 3.55, "rev-vdW-DF2": 3.03, "RPBE": 2.29, "ωB97M-V": 3.43}, {"member": "AlCl(CH₃)₂", "note": "F* + AlCl(CH₃)₂ → CH₃* + AlFCl(CH₃). Al goes to a bridging F that isn't bonded to that Y atom. Once the gas had left, the ligand moved to another atom. The path was followed only to where the leaving halogen is still bonded to the surface, so a saddle may follow, and the rise may be larger. No saddle was found on its path. Its own record lists a doubt. It counts from the gas bound at another site.", "r²SCAN+rVV10": 3.95, "HSE06-D3(BJ)": 4.06, "rev-vdW-DF2": 3.56, "RPBE": 2.63, "ωB97M-V": 3.97}, {"member": "Si(CH₃)₄", "note": "F* + Si(CH₃)₄ → CH₃* + SiF(CH₃)₃. Si goes to a bridging F of the same Y atom. Its own record lists a doubt. It counts from the gas bound at another site.", "r²SCAN+rVV10": 3.05, "HSE06-D3(BJ)": 3.14, "rev-vdW-DF2": 3.08, "RPBE": 3.56, "ωB97M-V": 3.13}], "agreement": {"margin": 0.03, "all methods but RPBE": {"on_each_member's_sign": {"agree": 3, "disagree": 0}, "on_each_pair's_order": {"agree": 2, "disagree": 1}}, "all methods": {"on_each_member's_sign": {"agree": 3, "disagree": 0}, "on_each_pair's_order": {"agree": 1, "disagree": 2}}, "HSE06-D3(BJ) against r²SCAN+rVV10": {"on_each_member's_sign": {"agree": 3, "disagree": 0}, "on_each_pair's_order": {"agree": 3, "disagree": 0}, "mean_difference": 0.1, "mean_absolute_difference_as_percent_of_the_mean_size": 2.9, "mean_absolute_difference_in_changes_between_members_as_percent_of_their_mean_size": 2.2}, "rev-vdW-DF2 against r²SCAN+rVV10": {"on_each_member's_sign": {"agree": 3, "disagree": 0}, "on_each_pair's_order": {"agree": 2, "disagree": 1}, "mean_difference": -0.26, "mean_absolute_difference_as_percent_of_the_mean_size": 8.0, "mean_absolute_difference_in_changes_between_members_as_percent_of_their_mean_size": 50.0}, "ωB97M-V against r²SCAN+rVV10": {"on_each_member's_sign": {"agree": 3, "disagree": 0}, "on_each_pair's_order": {"agree": 3, "disagree": 0}, "mean_difference": 0.0267, "mean_absolute_difference_as_percent_of_the_mean_size": 1.1, "mean_absolute_difference_in_changes_between_members_as_percent_of_their_mean_size": 11.1}, "RPBE against r²SCAN+rVV10": {"on_each_member's_sign": {"agree": 3, "disagree": 0}, "on_each_pair's_order": {"agree": 1, "disagree": 2}, "mean_difference": -0.657, "mean_absolute_difference_as_percent_of_the_mean_size": 28.6, "mean_absolute_difference_in_changes_between_members_as_percent_of_their_mean_size": 203.3}}}, {"quantity": "the saddle's energy from the gas, in eV", "methods_and_checks": ["A model of a step in thermal atomic layer etching. Materials and reagents are varied systematically, so this pair needn't be a known or workable etch. A star marks what is bound to the surface. Each gas is the one written molecule, though some would condense or form dimers, as those of Al and Ga do strongly. Plane-wave PAW DFT on slabs in the DFT code, with no zero-point terms. A learned potential proposed the structures, r²SCAN+rVV10 converged them, and any other method is a single point on those. This sort missed our check against the temperatures at which chlorosilanes begin to exchange Cl for F on fluoride powders, which tests only an order. Over 14 cases, the path's highest point over the free reagent in r²SCAN+rVV10 put 16 of 22 like pairs (73%) in the measured order, where the mark was 75% and chance gives 50%. No other reagent or sort of surface was tested. Si(CH₃)₄, which doesn't react, lay above SiCl₄ on 5 of the 5 fluorides that have both values, where the mark was 5 of 6. No single step's measured barrier was found. RPBE has no dispersion term, so can put a state that dispersion binds, as it does a large adsorbed molecule, far too high. The methods' agreement is therefore also counted without it. A search with twice the effort and another seed led DFT to a highest saddle or a product over 0.1 eV lower in 8 of 28 repeated cases (by up to 1.19 eV), and to another sort of outcome in 3. On bare oxides alone, it found a lower one in 4 of 7. "], "members": [{"member": "Al(CH₃)₃", "note": "F* + Al(CH₃)₃ → CH₃* + AlF(CH₃)₂. Al goes to a bridging F of the same Y atom. The Al–F bond is already made at the path's start, and its forming may have a barrier. In r²SCAN+rVV10 this path's own products lie 0.6 eV above the saddle. No path was converged up to one of its minima, so a higher saddle may lie there. Its own record lists a doubt. Its saddle is very loose, or another motion's.", "r²SCAN+rVV10": 0.31, "HSE06-D3(BJ)": 0.21, "rev-vdW-DF2": 0.51, "RPBE": 1.28, "ωB97M-V": 0.38}, {"member": "AlCl(CH₃)₂", "note": "F* + AlCl(CH₃)₂ → CH₃* + AlFCl(CH₃). Al goes to a bridging F that isn't bonded to that Y atom. Once the gas had left, the ligand moved to another atom. The path rises with no saddle."}, {"member": "Si(CH₃)₄", "note": "F* + Si(CH₃)₄ → CH₃* + SiF(CH₃)₃. Si goes to a bridging F of the same Y atom. Its own record lists a doubt.", "r²SCAN+rVV10": 2.36, "HSE06-D3(BJ)": 2.24, "rev-vdW-DF2": 2.5, "RPBE": 3.56, "ωB97M-V": 2.42}], "agreement": {"margin": 0.03, "all methods but RPBE": {"on_each_member's_sign": {"agree": 2, "disagree": 0}, "on_each_pair's_order": {"agree": 1, "disagree": 0}}, "all methods": {"on_each_member's_sign": {"agree": 2, "disagree": 0}, "on_each_pair's_order": {"agree": 1, "disagree": 0}}, "HSE06-D3(BJ) against r²SCAN+rVV10": {"on_each_member's_sign": {"agree": 2, "disagree": 0}, "on_each_pair's_order": {"agree": 1, "disagree": 0}, "mean_difference": -0.11, "mean_absolute_difference_as_percent_of_the_mean_size": 8.2, "mean_absolute_difference_in_changes_between_members_as_percent_of_their_mean_size": 1.0}, "rev-vdW-DF2 against r²SCAN+rVV10": {"on_each_member's_sign": {"agree": 2, "disagree": 0}, "on_each_pair's_order": {"agree": 1, "disagree": 0}, "mean_difference": 0.17, "mean_absolute_difference_as_percent_of_the_mean_size": 12.7, "mean_absolute_difference_in_changes_between_members_as_percent_of_their_mean_size": 2.9}, "ωB97M-V against r²SCAN+rVV10": {"on_each_member's_sign": {"agree": 2, "disagree": 0}, "on_each_pair's_order": {"agree": 1, "disagree": 0}, "mean_difference": 0.065, "mean_absolute_difference_as_percent_of_the_mean_size": 4.9, "mean_absolute_difference_in_changes_between_members_as_percent_of_their_mean_size": 0.5}, "RPBE against r²SCAN+rVV10": {"on_each_member's_sign": {"agree": 2, "disagree": 0}, "on_each_pair's_order": {"agree": 1, "disagree": 0}, "mean_difference": 1.08, "mean_absolute_difference_as_percent_of_the_mean_size": 81.3, "mean_absolute_difference_in_changes_between_members_as_percent_of_their_mean_size": 11.2}}}, {"quantity": "the adsorption energy, in eV", "methods_and_checks": ["A model of a step in thermal atomic layer etching. Materials and reagents are varied systematically, so this pair needn't be a known or workable etch. A star marks what is bound to the surface. Each gas is the one written molecule, though some would condense or form dimers, as those of Al and Ga do strongly. Plane-wave PAW DFT on slabs in the DFT code, with no zero-point terms. A learned potential proposed the structures, r²SCAN+rVV10 converged them, and any other method is a single point on those. This sort missed our check against the temperatures at which chlorosilanes begin to exchange Cl for F on fluoride powders, which tests only an order. Over 14 cases, the path's highest point over the free reagent in r²SCAN+rVV10 put 16 of 22 like pairs (73%) in the measured order, where the mark was 75% and chance gives 50%. No other reagent or sort of surface was tested. Si(CH₃)₄, which doesn't react, lay above SiCl₄ on 5 of the 5 fluorides that have both values, where the mark was 5 of 6. No single step's measured barrier was found. RPBE has no dispersion term, so can put a state that dispersion binds, as it does a large adsorbed molecule, far too high. The methods' agreement is therefore also counted without it. A search with twice the effort and another seed led DFT to a highest saddle or a product over 0.1 eV lower in 8 of 28 repeated cases (by up to 1.19 eV), and to another sort of outcome in 3. On bare oxides alone, it found a lower one in 4 of 7. "], "members": [{"member": "Al(CH₃)₃", "note": "F* + Al(CH₃)₃ → CH₃* + AlF(CH₃)₂. The gas is bound as an adduct, by its Al to the surface's O. Its own record lists a doubt.", "r²SCAN+rVV10": -2.56, "HSE06-D3(BJ)": -2.71, "rev-vdW-DF2": -2.16, "RPBE": -1.01, "ωB97M-V": -2.57}, {"member": "AlCl(CH₃)₂", "note": "F* + AlCl(CH₃)₂ → CH₃* + AlFCl(CH₃). The gas is bound as an adduct, by its Al to the surface's O. Once the gas had left, the ligand moved to another atom. Its own record lists a doubt.", "r²SCAN+rVV10": -3.03, "HSE06-D3(BJ)": -3.2, "rev-vdW-DF2": -2.64, "RPBE": -1.59, "ωB97M-V": -3.07}, {"member": "Si(CH₃)₄", "note": "F* + Si(CH₃)₄ → CH₃* + SiF(CH₃)₃. Its own record lists a doubt.", "r²SCAN+rVV10": -0.69, "HSE06-D3(BJ)": -0.9, "rev-vdW-DF2": -0.57, "RPBE": 0.18, "ωB97M-V": -0.71}], "agreement": {"margin": 0.03, "all methods but RPBE": {"on_each_member's_sign": {"agree": 3, "disagree": 0}, "on_each_pair's_order": {"agree": 3, "disagree": 0}}, "all methods": {"on_each_member's_sign": {"agree": 2, "disagree": 1}, "on_each_pair's_order": {"agree": 3, "disagree": 0}}, "HSE06-D3(BJ) against r²SCAN+rVV10": {"on_each_member's_sign": {"agree": 3, "disagree": 0}, "on_each_pair's_order": {"agree": 3, "disagree": 0}, "mean_difference": -0.177, "mean_absolute_difference_as_percent_of_the_mean_size": 8.4, "mean_absolute_difference_in_changes_between_members_as_percent_of_their_mean_size": 2.6}, "rev-vdW-DF2 against r²SCAN+rVV10": {"on_each_member's_sign": {"agree": 3, "disagree": 0}, "on_each_pair's_order": {"agree": 3, "disagree": 0}, "mean_difference": 0.303, "mean_absolute_difference_as_percent_of_the_mean_size": 14.5, "mean_absolute_difference_in_changes_between_members_as_percent_of_their_mean_size": 12.0}, "ωB97M-V against r²SCAN+rVV10": {"on_each_member's_sign": {"agree": 3, "disagree": 0}, "on_each_pair's_order": {"agree": 3, "disagree": 0}, "mean_difference": -0.0233, "mean_absolute_difference_as_percent_of_the_mean_size": 1.1, "mean_absolute_difference_in_changes_between_members_as_percent_of_their_mean_size": 1.3}, "RPBE against r²SCAN+rVV10": {"on_each_member's_sign": {"agree": 2, "disagree": 1}, "on_each_pair's_order": {"agree": 3, "disagree": 0}, "mean_difference": 1.29, "mean_absolute_difference_as_percent_of_the_mean_size": 61.5, "mean_absolute_difference_in_changes_between_members_as_percent_of_their_mean_size": 29.1}}}, {"quantity": "the reaction energy, in eV", "methods_and_checks": ["A model of a step in thermal atomic layer etching. Materials and reagents are varied systematically, so this pair needn't be a known or workable etch. A star marks what is bound to the surface. Each gas is the one written molecule, though some would condense or form dimers, as those of Al and Ga do strongly. Plane-wave PAW DFT on slabs in the DFT code, with no zero-point terms. A learned potential proposed the structures, r²SCAN+rVV10 converged them, and any other method is a single point on those. This sort missed our check against the temperatures at which chlorosilanes begin to exchange Cl for F on fluoride powders, which tests only an order. Over 14 cases, the path's highest point over the free reagent in r²SCAN+rVV10 put 16 of 22 like pairs (73%) in the measured order, where the mark was 75% and chance gives 50%. No other reagent or sort of surface was tested. Si(CH₃)₄, which doesn't react, lay above SiCl₄ on 5 of the 5 fluorides that have both values, where the mark was 5 of 6. No single step's measured barrier was found. RPBE has no dispersion term, so can put a state that dispersion binds, as it does a large adsorbed molecule, far too high. The methods' agreement is therefore also counted without it. A search with twice the effort and another seed led DFT to a highest saddle or a product over 0.1 eV lower in 8 of 28 repeated cases (by up to 1.19 eV), and to another sort of outcome in 3. On bare oxides alone, it found a lower one in 4 of 7. "], "members": [{"member": "Al(CH₃)₃", "note": "F* + Al(CH₃)₃ → CH₃* + AlF(CH₃)₂. Its own record lists a doubt. ", "r²SCAN+rVV10": 0.88, "HSE06-D3(BJ)": 0.84, "rev-vdW-DF2": 0.87, "RPBE": 1.03, "ωB97M-V": 0.86}, {"member": "AlCl(CH₃)₂", "note": "F* + AlCl(CH₃)₂ → CH₃* + AlFCl(CH₃). Once the gas had left, the ligand moved to another atom. A first search with the ligand held on the reacting atom put it 0.1 eV higher in r²SCAN+rVV10. Its own record lists a doubt.", "r²SCAN+rVV10": 0.92, "HSE06-D3(BJ)": 0.86, "rev-vdW-DF2": 0.92, "RPBE": 1.03, "ωB97M-V": 0.89}, {"member": "Si(CH₃)₄", "note": "F* + Si(CH₃)₄ → CH₃* + SiF(CH₃)₃. Its own record lists a doubt. ", "r²SCAN+rVV10": 1.36, "HSE06-D3(BJ)": 1.33, "rev-vdW-DF2": 1.39, "RPBE": 1.51, "ωB97M-V": 1.34}], "agreement": {"margin": 0.03, "all methods but RPBE": {"on_each_member's_sign": {"agree": 3, "disagree": 0}, "on_each_pair's_order": {"agree": 2, "disagree": 0, "too_close_to_tell": 1}}, "all methods": {"on_each_member's_sign": {"agree": 3, "disagree": 0}, "on_each_pair's_order": {"agree": 2, "disagree": 0, "too_close_to_tell": 1}}, "HSE06-D3(BJ) against r²SCAN+rVV10": {"on_each_member's_sign": {"agree": 3, "disagree": 0}, "on_each_pair's_order": {"agree": 2, "disagree": 0, "too_close_to_tell": 1}, "mean_difference": -0.0433, "mean_absolute_difference_as_percent_of_the_mean_size": 4.1, "mean_absolute_difference_in_changes_between_members_as_percent_of_their_mean_size": 6.3}, "rev-vdW-DF2 against r²SCAN+rVV10": {"on_each_member's_sign": {"agree": 3, "disagree": 0}, "on_each_pair's_order": {"agree": 3, "disagree": 0}, "mean_difference": 0.00667, "mean_absolute_difference_as_percent_of_the_mean_size": 1.3, "mean_absolute_difference_in_changes_between_members_as_percent_of_their_mean_size": 8.3}, "ωB97M-V against r²SCAN+rVV10": {"on_each_member's_sign": {"agree": 3, "disagree": 0}, "on_each_pair's_order": {"agree": 2, "disagree": 0, "too_close_to_tell": 1}, "mean_difference": -0.0233, "mean_absolute_difference_as_percent_of_the_mean_size": 2.2, "mean_absolute_difference_in_changes_between_members_as_percent_of_their_mean_size": 2.1}, "RPBE against r²SCAN+rVV10": {"on_each_member's_sign": {"agree": 3, "disagree": 0}, "on_each_pair's_order": {"agree": 2, "disagree": 0, "too_close_to_tell": 1}, "mean_difference": 0.137, "mean_absolute_difference_as_percent_of_the_mean_size": 13.0, "mean_absolute_difference_in_changes_between_members_as_percent_of_their_mean_size": 8.3}}}]}